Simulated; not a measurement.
{"formula": "LaPt2Ag2", "space_group": "I4/mmm", "property": "optical response and colour of a metal", "method": {"name": "r²SCAN", "program": "dft", "known_error": "In our tests on 21 metals, its reflectance near 633 nm missed the measured one by 4 percentage points in the median, but by 19 to 28 in copper, TiN and AuAl₂, and in an earlier test by 38 in VN."}, "notes": ["The spectrum is that of independent particles, without local fields or spin–orbit coupling. The free electrons' damping isn't calculated, but taken as 0.1 eV. The transitions between bands are smeared by 0.1 eV, and their lifetimes, which would smooth peaks and dips, are left out.", "A reflectance is a flat surface's at normal incidence, and the colour is that of its mirror reflection in daylight. They and ε are means over polarisations. The film is free-standing and has that mean ε, and the sunlight is AM1.5G. The sphere is far smaller than the wavelength, and a value for a range is a mean over photon energy. The dip is the lowest clear local minimum from 390 to 750 nm, and its place is only rough.", "r²SCAN puts the filled d bands of Ag too high, so any transitions from them begin too low, in a true metal by some tenths of an eV. r²SCAN misplaces the f levels of La, so the transitions from or to them are unreliable.", "The lowest plasmon is taken as the first energy at which ε₁ rises through zero with an ε₂ under 2, or under 5 if that zero is sharp. The strongest peak of energy loss can lie far higher. Over 8 eV ε₁ often grazes zero, so the plasmon can be many eV wide, and another zero could have counted. Its energy hasn't been tested against measurement."], "values": {"unscreened_plasma_energy_of_free_electrons_eV": 4.37, "least_unscreened_plasma_energy_over_polarisations_eV": 4.16, "polarisation_of_plasmon_and_onset": "along c", "lowest_plasmon_eV": 8.97, "interband_onset_eV": null, "reflectance_percent": {"450 nm": 43, "550 nm": 50, "633 nm": 50, "650 nm": 50}, "permittivity_at_633_nm": {"ε1": 4.1, "ε2": 18}, "dip_in_reflectance": {"wavelength_nm": 420, "reflectance_percent": 42}, "interband_ε2": {"0.5 eV": 34, "0.75 eV": 29, "1 eV": 19, "1.25 eV": 17, "1.5 eV": 14, "2 eV": 18, "3 eV": 13, "5 eV": 6.5}, "colour_CIELAB": {"L*": 75, "a*": 0, "b*": 6, "C*": 6}, "sunlight_absorbed_by_an_opaque_piece_percent": 47, "daylight_through_a_10_nm_film_percent": 28, "width_of_hyperbolic_range_eV": 0.0, "absorption_of_a_small_sphere_in_water_um2_per_um3": {"400 to 700 nm": 16, "700 to 1350 nm": 7.1}, "mean_interband_ε2_from_800_to_2500_nm": 22}, "structure": {"cell": {"a": 4.005, "c": 13}, "sites": [["La", "2a", 0, 0, 0], ["Pt", "4e", 0, 0, 0.3994], ["Ag", "4d", 0, 0.5, 0.25]], "relaxed_in": "r²SCAN", "starting_structure": "a calculated one from the Alexandria database"}, "ground_state": {"method": "r²SCAN", "program": "dft", "energy_above_hull_meV_per_atom": 84, "magnetic_order": "none"}, "notes_on_the_results": {"notes": ["The free electrons' plasma energy is 4.37 eV (4.2 across c and 4.8 along c). The plasmon is given for light polarised along c, where the crystal conducts best. That polarisation's ε₁ first rises through zero at 2.51 eV, but with an ε₂ of 9.1 that is too damped to count as a plasmon. The lowest zero that is sharp, or has little loss, is the plasmon at 8.97 eV.", "Up to 8 eV, the mean ε₂ of the transitions between bands has a local peak of 18 at 2.0 eV. For light polarised along c, the ε₂ of the transitions between bands is already over 1 at 0.3 eV, the lowest energy that is looked at, so no onset is given. A clear window, in which it stays under 1 just above the plasmon, is looked for only where the plasmon lies under 5 eV.", "At 633 nm, by axis, ε is 7.6 + 20i across c and −2.8 + 15i along c. Depending on the polarisation, it reflects 49% across c and 53% along c, a contrast of 4 points.", "The absorption of a small sphere of it in water has no strong, clear peak between 0.5 and 5 eV, but rises to 80 μm² per μm³ by 5 eV. The sphere's plasmon needs ε₁ near −3.5 and a small ε₂.", "From 1.17 eV to 2.50 eV, ε₁ is negative for one polarisation and positive for another, and that is the widest of several such stretches. But to count as hyperbolic it has to be larger in size than ε₂ in both, and no such range is 0.05 eV wide. Within that stretch it comes nearest at 1.68 eV, where ε is 12 + 14i across c and −7.8 + 16i along c."]}, "run_times": {"this_property": ["r²SCAN single point with independent-particle optics (5 atoms, 576 k-points, 97 bands, k·p interpolation between the k-points): 72 s on 4 vCPUs (Intel Xeon)."]}}